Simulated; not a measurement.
{"series": "one dangling bond's passivants (at H114, a dangling bond on Si, backed by two Si and one O) in a stack of Al₂O₃ on Si(001), by the passivant", "what_changes": "the passivant", "about": "These values are gathered from the members' own records, and the series may have further members that aren't given here. A pair of members is compared in the methods that have both. The methods disagree on it if two put it in opposite orders, each by more than any stated margin, and it's otherwise too close to tell if one is within that margin. Signs are counted likewise. A percentage is null where the mean size is within the margin. Agreement between methods doesn't show that they're right.", "quantities": [{"quantity": "the energy that passivation takes up, in eV, with atoms exchanged with their elements and the Fermi level at mid-gap in Si", "methods_and_checks": ["Plane-wave PAW DFT, with waves that fade out about a cutoff of 510 eV and end at 561, the one k-point (¼, ¼, ¼) and 0.01 eV of Gaussian smearing. The meta-GGA r²SCAN and the screened hybrid HSE06 each relaxed all the atoms, at a fixed lattice. The learned potential PET-MAD proposed the forms. Each defect is in its lowest held charge, and a group such as OH is whole unless a note says otherwise. A layer's band edges are calculated apart, in the same functional on a k-mesh, and lined up by the potential at its inner atoms. They are the bulk material's, and lack a thin layer's confinement, though a monolayer's are those of the lone sheet. A crystal's have r²SCAN's shift from spin–orbit coupling, which nothing else has, and a glass's lie in the tails of its bands. Against 10 measured activation energies of H₂'s reaction with dangling bonds and of the H's loss, with zero-point terms, HSE06 was 0.35 eV off on average (16% of their size). That missed our marks, but beat predicting no change between like cases. The others' mean misses were: HISS 0.36 eV (17%), r²SCAN 0.39 eV (18%). At the Si and Ge of a channel, its barriers counted from H₂ in the gas were on average 0.33 eV too low (21%), and its energies to free an H atom 0.48 eV too high (18%). Some of the measured barriers count from H₂ dissolved in the oxide, which could move that first error by 0.1 eV (6%) either way. Those are all in Si, SiGe, SiC or SiO₂, and no other material's, passivant's or step's energy was checked. r²SCAN's anharmonic X–H stretches were on average 2.6% from 12 measured ones, some of them on free surfaces. That failed our check, as it did no better between like cases than predicting no change. Against 10 measured levels of dangling bonds at Si and SiC under SiO₂, HSE06 was 0.58 eV off on average (28% of the gap). That failed our check, as it did no better between like cases than predicting no change. On Si its +1/0 levels were on average 0.31 eV too low (28%), and its 0/−1 levels 0.13 eV too high (12%). On SiC those of a C adatom over a second-layer C, which may not be the measured centre, were 2.01 eV too high (62%). Against 46 measured levels of main-group defects in bulk crystals, placed in the middle of such stacks' channels, HSE06 gave a value for 43, and was 0.13 eV off on average (7% of the gap). That missed our marks, but beat predicting no change between like cases. Against 24 measured levels of transition metals placed likewise, HSE06 was 0.18 eV off on average (13% of the gap). That passed our check. Against 9 measured levels in insulators, which are less surely assigned, HSE06 gave a value for 7, and was 0.54 eV off on average (8% of the insulator's calculated gap), mostly too low. That missed our marks, but beat predicting no change between like cases. Against 36 measured valence offsets at insulators, HSE06 was 0.73 eV off on average (36% of their size), mostly too low. That missed our marks, but beat predicting no change between like cases. HSE06's isotropic hyperfine couplings were a median of 22% from 9 measured ones. That missed our marks, but beat predicting no change between like cases. For Al₂O₃ on Si(001), the HSE06 barrier for holes from Si into amorphous Al₂O₃, as a mean over its interfaces, is 0.44 eV (14%) under the median of 4 laboratories' measurements, which span 0.8 eV. For Al₂O₃ on Si(001), the HSE06 barrier for electrons from the valence edge of Si into amorphous Al₂O₃, as a mean over its interfaces, is 0.74 eV (22%) under the median of 2 laboratories' measurements. On Al₂O₃ on Si(001): The disorder of so small a cell leaves a built-in field of about 0.7 V/nm in the film, in HSE06, which shifts its levels with depth."], "members": [{"member": "B in place of the Si", "note": "At mid-gap HSE06 has the charge +1 when bare, and 0 with the passivant.", "HSE06": -0.22, "HISS": -0.15, "r²SCAN": -0.17}, {"member": "Cl", "note": "At mid-gap HSE06 has the charge +1 when bare, and 0 with the passivant. The stack was built round an H atom at this site, so a larger passivant may have less room than one that was there as the insulator grew.", "HSE06": -2.15, "HISS": -2.32, "r²SCAN": -2.31}, {"member": "F", "note": "At mid-gap HSE06 has the charge +1 when bare, and 0 with the passivant. The stack was built round an H atom at this site, so a larger passivant may have less room than one that was there as the insulator grew.", "HSE06": -4.97, "HISS": -5.25, "r²SCAN": -5.06}, {"member": "H", "note": "At mid-gap HSE06 has the charge +1 when bare, and 0 with the passivant.", "HSE06": -1.15, "HISS": -1.26, "r²SCAN": -1.1}, {"member": "OH", "note": "At mid-gap HSE06 has the charge +1 when bare, and 0 with the passivant. The stack was built round an H atom at this site, so a larger passivant may have less room than one that was there as the insulator grew.", "HSE06": -4.51, "HISS": -4.82, "r²SCAN": -4.55}, {"member": "P in place of the Si", "note": "At mid-gap HSE06 has the charge +1 when bare, and 0 with the passivant. With the passivant: In HSE06's charge −2 every held start rebonded, so that the defect left the site at which it was made, or spread into the glass. A level to a charge that stayed includes that rearrangement, which needn't be undone when the carrier returns.", "HSE06": -0.26, "HISS": -0.24, "r²SCAN": -0.27}], "agreement": {"margin": 0.05, "all methods": {"on_each_member's_sign": {"agree": 6, "disagree": 0}, "on_each_pair's_order": {"agree": 14, "disagree": 0, "too_close_to_tell": 1}}, "HISS against HSE06": {"on_each_member's_sign": {"agree": 6, "disagree": 0}, "on_each_pair's_order": {"agree": 14, "disagree": 0, "too_close_to_tell": 1}, "mean_difference": -0.13, "mean_absolute_difference_as_percent_of_the_mean_size": 7.2, "mean_absolute_difference_in_changes_between_members_as_percent_of_their_mean_size": 7.6}, "r²SCAN against HSE06": {"on_each_member's_sign": {"agree": 6, "disagree": 0}, "on_each_pair's_order": {"agree": 14, "disagree": 0, "too_close_to_tell": 1}, "mean_difference": -0.0333, "mean_absolute_difference_as_percent_of_the_mean_size": 3.0, "mean_absolute_difference_in_changes_between_members_as_percent_of_their_mean_size": 4.0}}}, {"quantity": "the binding energy against the free atoms or radicals, in eV, with the Fermi level at mid-gap in Si", "methods_and_checks": ["Plane-wave PAW DFT, with waves that fade out about a cutoff of 510 eV and end at 561, the one k-point (¼, ¼, ¼) and 0.01 eV of Gaussian smearing. The meta-GGA r²SCAN and the screened hybrid HSE06 each relaxed all the atoms, at a fixed lattice. The learned potential PET-MAD proposed the forms. Each defect is in its lowest held charge, and a group such as OH is whole unless a note says otherwise. A layer's band edges are calculated apart, in the same functional on a k-mesh, and lined up by the potential at its inner atoms. They are the bulk material's, and lack a thin layer's confinement, though a monolayer's are those of the lone sheet. A crystal's have r²SCAN's shift from spin–orbit coupling, which nothing else has, and a glass's lie in the tails of its bands. Against 10 measured activation energies of H₂'s reaction with dangling bonds and of the H's loss, with zero-point terms, HSE06 was 0.35 eV off on average (16% of their size). That missed our marks, but beat predicting no change between like cases. The others' mean misses were: HISS 0.36 eV (17%), r²SCAN 0.39 eV (18%). At the Si and Ge of a channel, its barriers counted from H₂ in the gas were on average 0.33 eV too low (21%), and its energies to free an H atom 0.48 eV too high (18%). Some of the measured barriers count from H₂ dissolved in the oxide, which could move that first error by 0.1 eV (6%) either way. Those are all in Si, SiGe, SiC or SiO₂, and no other material's, passivant's or step's energy was checked. r²SCAN's anharmonic X–H stretches were on average 2.6% from 12 measured ones, some of them on free surfaces. That failed our check, as it did no better between like cases than predicting no change. Against 10 measured levels of dangling bonds at Si and SiC under SiO₂, HSE06 was 0.58 eV off on average (28% of the gap). That failed our check, as it did no better between like cases than predicting no change. On Si its +1/0 levels were on average 0.31 eV too low (28%), and its 0/−1 levels 0.13 eV too high (12%). On SiC those of a C adatom over a second-layer C, which may not be the measured centre, were 2.01 eV too high (62%). Against 46 measured levels of main-group defects in bulk crystals, placed in the middle of such stacks' channels, HSE06 gave a value for 43, and was 0.13 eV off on average (7% of the gap). That missed our marks, but beat predicting no change between like cases. Against 24 measured levels of transition metals placed likewise, HSE06 was 0.18 eV off on average (13% of the gap). That passed our check. Against 9 measured levels in insulators, which are less surely assigned, HSE06 gave a value for 7, and was 0.54 eV off on average (8% of the insulator's calculated gap), mostly too low. That missed our marks, but beat predicting no change between like cases. Against 36 measured valence offsets at insulators, HSE06 was 0.73 eV off on average (36% of their size), mostly too low. That missed our marks, but beat predicting no change between like cases. HSE06's isotropic hyperfine couplings were a median of 22% from 9 measured ones. That missed our marks, but beat predicting no change between like cases. For Al₂O₃ on Si(001), the HSE06 barrier for holes from Si into amorphous Al₂O₃, as a mean over its interfaces, is 0.44 eV (14%) under the median of 4 laboratories' measurements, which span 0.8 eV. For Al₂O₃ on Si(001), the HSE06 barrier for electrons from the valence edge of Si into amorphous Al₂O₃, as a mean over its interfaces, is 0.74 eV (22%) under the median of 2 laboratories' measurements. On Al₂O₃ on Si(001): The disorder of so small a cell leaves a built-in field of about 0.7 V/nm in the film, in HSE06, which shifts its levels with depth."], "members": [{"member": "Cl", "note": "At mid-gap HSE06 has the charge +1 when bare, and 0 with the passivant. The stack was built round an H atom at this site, so a larger passivant may have less room than one that was there as the insulator grew.", "HSE06": 3.45, "HISS": 3.53, "r²SCAN": 3.6}, {"member": "F", "note": "At mid-gap HSE06 has the charge +1 when bare, and 0 with the passivant. The stack was built round an H atom at this site, so a larger passivant may have less room than one that was there as the insulator grew.", "HSE06": 5.75, "HISS": 5.89, "r²SCAN": 5.91}, {"member": "H", "note": "At mid-gap HSE06 has the charge +1 when bare, and 0 with the passivant.", "HSE06": 3.41, "HISS": 3.52, "r²SCAN": 3.43}, {"member": "OH", "note": "At mid-gap HSE06 has the charge +1 when bare, and 0 with the passivant. The stack was built round an H atom at this site, so a larger passivant may have less room than one that was there as the insulator grew.", "HSE06": 4.9, "HISS": 5.05, "r²SCAN": 5.0}], "agreement": {"margin": 0.05, "all methods": {"on_each_member's_sign": {"agree": 4, "disagree": 0}, "on_each_pair's_order": {"agree": 5, "disagree": 0, "too_close_to_tell": 1}}, "HISS against HSE06": {"on_each_member's_sign": {"agree": 4, "disagree": 0}, "on_each_pair's_order": {"agree": 5, "disagree": 0, "too_close_to_tell": 1}, "mean_difference": 0.12, "mean_absolute_difference_as_percent_of_the_mean_size": 2.7, "mean_absolute_difference_in_changes_between_members_as_percent_of_their_mean_size": 2.8}, "r²SCAN against HSE06": {"on_each_member's_sign": {"agree": 4, "disagree": 0}, "on_each_pair's_order": {"agree": 5, "disagree": 0, "too_close_to_tell": 1}, "mean_difference": 0.107, "mean_absolute_difference_as_percent_of_the_mean_size": 2.5, "mean_absolute_difference_in_changes_between_members_as_percent_of_their_mean_size": 5.5}}}]}